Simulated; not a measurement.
{"formula": "PtInF6", "space_group": "C2/m", "property": "effective masses", "method": {"name": "r²SCAN+rVV10 without spin–orbit coupling or phonons, as the bare bands' conductivity masses, averaged over each edge's carriers at 300 K", "program": "The DFT code and BoltzTraP2 26.3.1"}, "notes": ["A carrier's mass is the harmonic mean over directions.", "The distance to the next band is the least at one k-point, among the states within 0.1 eV of the edge.", "A density-of-states mass is that of one band with both spins which would hold as many carriers.", "Spin–orbit coupling on its heavy atoms can change the masses markedly.", "The moments are held in their order, which a real crystal may have lost at 300 K. Another order, even of nearly the same energy, can halve or double a heavy mass.", "Values are capped at 50 mₑ. A heavier mass is only rough, and the interpolation's noise can make it far too light.", "Coordinates of k are in the reciprocal axes of the conventional cell.", "The remaining notes are on the crystal's structure and ground state.", "Without a U, the gap in r²SCAN+rVV10 of a compound with moments on an open d shell can be several times too narrow.", "With spin–orbit coupling a gap in r²SCAN+rVV10 is usually too narrow, so it needn't be nearer the real one than the gap without.", "The magnetic orders were compared without spin–orbit coupling, which is strong on Pt, and can change which is lowest.", "r²SCAN+rVV10 can choose the wrong magnetic order, or give one to a crystal that really has none."], "caution": "Some of these results are doubtful; see the notes after them.", "structure": {"cell": {"a": 5.321, "b": 8.147, "c": 5.301, "beta": 105.05}, "sites": [["Pt", "2a", 0, 0, 0], ["In", "2d", 0, 0.5, 0.5], ["F", "4i", 0.2753, 0, 0.7499], ["F", "8j", 0.2235, 0.1581, 0.2435]], "relaxed_in": "r²SCAN+rVV10", "starting_structure": "a calculated one from the Alexandria database"}, "values": {"electron_mass_mₑ": 3.0, "electron_masses_by_direction_mₑ": {"at 3° from [10−1]": 1.2, "at 3° from [101]": 6.8, "along b": "over 50"}, "electron_mass_within_layers_mₑ": 2.0, "electron_density_of_states_mass_mₑ": 4.9, "effective_density_of_conduction_states_at_300_K_per_cm3": 2.8e+20, "conduction_bottom_at": "near k = (0.5, 0, −0.48)", "distance_to_the_next_conduction_band_of_its_spin_eV": 0.45, "distance_to_the_conduction_bottom_of_the_other_spin_eV": 0.1, "hole_mass_mₑ": 8.0, "hole_masses_by_direction_mₑ": {"at 13° from c": 3.9, "at 13° from the normal to the bc plane": 8.8, "along b": "over 50"}, "hole_mass_within_layers_mₑ": 5.4, "hole_density_of_states_mass_mₑ": 6.4, "effective_density_of_valence_states_at_300_K_per_cm3": 4.1e+20, "valence_top_at": "zone-boundary point k = (0, 1, 0)", "distance_to_the_next_valence_band_of_its_spin_eV": 1.12, "distance_to_the_valence_top_of_the_other_spin_eV": 0.97}, "ground_state": {"method": "r²SCAN+rVV10", "program": "dft", "energy_above_hull_meV_per_atom": 133, "magnetic_order": "ferromagnetic", "kind_of_order_is_decided_in_this_method": false}, "notes_on_the_results": {"notes": ["Electrons, whose edge lies at a point near k = (0.5, 0, −0.48): 1.20 mₑ at 3° from [10−1], 6.78 at 3° from [101] and 84 along b, with a harmonic mean of 3.02. Within the layers the mass runs from 1.20 mₑ at 3° from [10−1] to 6.78 at 3° from [101], with a harmonic mean of 2.04. Their density-of-states mass, that of one band with both spins which would hold as many carriers as all their valleys do, is 4.94 mₑ. At the edge's own wavevector, the next band of its spin lies 0.87 eV higher. Among the states within 0.1 eV of the edge, that vertical distance falls to about 0.45 eV. The other spin's edge lies about 0.10 eV higher.", "Holes, whose edge lies at the zone-boundary point k = (0, 1, 0): 3.90 mₑ at 13° from c, 8.75 at 13° from the normal to the bc plane and 150 along b, with a harmonic mean of 7.96. Within the layers the mass runs from 3.90 mₑ at 13° from c to 8.75 at 13° from the normal to the bc plane, with a harmonic mean of 5.40. Their density-of-states mass, that of one band with both spins which would hold as many carriers as all their valleys do, is 6.39 mₑ. At the edge's own wavevector, the next band of its spin lies 1.21 eV lower. Among the states within 0.1 eV of the edge, that vertical distance falls to about 1.12 eV. The other spin's edge lies about 0.97 eV lower.", "The gap of these bands, 1.45 eV, is well under HSE06's, 2.83, so their edges may be other states than the real ones, or have other shapes.", "The remaining notes are on the crystal's structure and ground state.", "The magnetic order is undecided, since the lowest states are too close to rank with confidence."], "on_the_method": {"known_error": "We have no test on magnets or on bands as narrow as its electrons' and holes', whose masses depend strongly on the functional, and whose real carriers often hop as small polarons."}}, "run_times": {"this_property": ["r²SCAN+rVV10 single point with band energies, 6 runs (8 atoms, 360 k-points, spin-polarised): from 13 s (bands at 1 k-point) to 26 s (bands at 320 k-points) on 16 vCPUs (Intel Xeon), summing to 1.7 min.", "BoltzTraP2, band interpolation and Boltzmann transport (8 atoms, 4 bands, 680 irreducible k-points): 9 s on 4 vCPUs (AMD EPYC).", "Together these used 28 vCPU-minutes."]}}